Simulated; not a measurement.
{"formula": "Er5Ni2Te2", "space_group": "Cmcm", "property": "plasma frequency and Fermi velocity", "method": {"name": "r²SCAN", "program": "Our DFT code and BoltzTraP2 26.3.1", "known_error": "In our tests on 28 metals, its plasma frequencies missed the measured ones by 13% in the median and were mostly too high, most of all in the magnets Fe and FeSn, at 1.7 and 2.6 times the measured."}, "notes": ["BoltzTraP2 interpolated the bands from 1668 irreducible k-points. The sums over the Fermi surface are at 300 K, without spin–orbit coupling. The plasma frequency is Drude's, unscreened. All electrons are taken to have one mean free path λ, which isn't calculated. Correlations that make electrons heavier are left out.", "The remaining notes are on the crystal's structure and ground state.", "A real form can lie above another if it is made at high pressure or temperature. DFT can also misrank two forms, as r²SCAN puts rutile above anatase, and hcp Co above bcc.", "Er is calculated as trivalent, with its 4f electrons held in the core, so their moment and levels are left out. Its PAW file is pslibrary's, regenerated with an added f projector that was set by agreement with VASP.", "The ground state's values with spin–orbit coupling are our DFT code's without it, plus the changes that VASP finds in r²SCAN, since our DFT code can't add it with our PAW files that hold 4f electrons in the core."], "caution": "The crystal's structure or ground state is in some doubt; see the notes after the results.", "values": {"plasma_frequency_eV": 1.67, "rms_fermi_velocity_1e5_m_per_s": 1.85, "resistivity_times_mean_free_path_1e-16_ohm_m2": 36.4, "lowest_plasma_frequency_eV": 1.37, "highest_plasma_frequency_eV": 2.03, "resistivity_times_mean_free_path_along_best_axis_1e-16_ohm_m2": 26.0, "resistivity_times_mean_free_path_along_worst_axis_1e-16_ohm_m2": 47.1}, "structure": {"cell": {"a": 3.954, "b": 14.833, "c": 14.776}, "sites": [["Er", "4c", 0, 0.1078, 0.25], ["Er", "8f", 0, 0.2387, 0.631], ["Er", "8f", 0, 0.4617, 0.1266], ["Ni", "4c", 0, 0.3166, 0.25], ["Ni", "4c", 0, 0.9161, 0.25], ["Te", "8f", 0, 0.1175, 0.0399]], "relaxed_in": "r²SCAN", "starting_structure": "a calculated one from the Materials Project"}, "ground_state": {"method": "r²SCAN", "program": "our DFT code", "energy_above_hull_meV_per_atom": 7, "magnetic_order_without_4f_moments": "none"}, "notes_on_the_results": {"notes": ["The plasma frequency is 2.03 eV along a, 1.53 along b and 1.37 along c, with a root mean square of 1.67. On their own k-mesh, these sums have 0.75 states per eV and atom at the Fermi level.", "The resistivity times λ is 26.0 × 10⁻¹⁶ Ω m² along a, 44.0 along c and 47.1 along b, with a harmonic mean of 36.4.", "The remaining notes are on the crystal's structure and ground state.", "The crystal lies 7 meV per atom above another structure of this formula, one built by analogy with a form of Y₅Ni₂Te₂, in space group Pnma."]}, "run_times": {"this_property": ["Our DFT code, r²SCAN single point with band energies, 10 runs (18 atoms, 180 k-points): from 30 s (bands at 50 k-points) to 97 s (bands at 834 k-points) on 16 vCPUs (AMD EPYC), summing to 11 min.", "BoltzTraP2, band interpolation and Boltzmann transport, 5 runs (18 atoms): from 2 s (10 bands, 50 irreducible k-points) to 15 s (12 bands, 1,668 irreducible k-points) on 4 vCPUs, summing to 27 s.", "Together these used 2.9 vCPU-hours."]}}